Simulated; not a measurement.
{"formula": "RbKV2Cl8", "space_group": "R-3", "property": "orbital make-up of the electronic states", "method": {"name": "r²SCAN+U+rVV10 (U = 1 eV on V), with Löwdin's projections of the states", "program": "our DFT code", "known_error": "In our tests on eleven compounds of Cr to Ni, VASP's U, which acts on other orbitals than our DFT code's, gave the d states 1 to 9 points more of the valence edge, in one made the lowest empty state another band's, and moved the d states' centre up by up to 0.4 eV and the anion's p down by up to 0.6 in the five where those were compared, while another choice of orbitals often changes a share by 10 to 60% of itself."}, "notes": ["Our DFT code projects the states on free atoms' orbitals, made orthogonal by Löwdin's method, and our own script averages over energy, so counts and shares are approximate.", "A shell's centre is the mean energy of the middle 80% of its filled states, over all its element's atoms, and its marks are the means around their 10% and 90% points. Its count includes its share of the bonds, so a formally empty shell has one too.", "Energies are from the valence-band top, and states are counted down to −17 eV. A shell may have gaps between its marks, so its centre is a mean and needn't be a level. Weight in a distant band can pull a mark far out, and the centre too.", "The U lowers the filled states of the shell that it acts on and raises the empty ones, so these figures depend on its size.", "The shares of the highest filled and the lowest empty state are means over any states that are degenerate with them. Those within 0.3 eV can differ, since a flatter band nearby can outweigh that state.", "The rest of the states lies in shells that aren't named, such as most elements' outer s, or in no orbital, as between the atoms. Most metals' empty p shells aren't projected on, so their neighbours' counts and shares take in part of that weight.", "These states are calculated without spin–orbit coupling, which would split Rb 4p.", "The remaining notes are on the crystal's structure and ground state.", "In our tests on five chlorides and bromides, the gap in r²SCAN with a U was up to 1.5 eV too narrow.", "r²SCAN+U+rVV10 can choose the wrong magnetic order, or give one to a crystal that really has none."], "caution": "The crystal's structure or ground state is in some doubt; see the notes after the results.", "values": {"filled_shells": {"Rb 4p": {"electrons_per_atom": 6.0, "centre_eV": -9.94, "lower_mark_eV": -10.0, "upper_mark_eV": -9.9}, "K 3p": {"electrons_per_atom": 6.0, "centre_eV": -12.56, "lower_mark_eV": -12.6, "upper_mark_eV": -12.5}, "V 3d": {"electrons_per_atom": 3.4, "centre_eV": -2.13, "lower_mark_eV": -4.8, "upper_mark_eV": -0.1}, "Cl 3p": {"electrons_per_atom": 5.5, "centre_eV": -2.79, "lower_mark_eV": -3.8, "upper_mark_eV": -1.7}}, "shares_within_0.3_eV_of_the_valence_band_top_percent": {"V 3d": 62, "Cl 3p": 36, "the rest": 2}, "shares_within_0.3_eV_of_the_conduction_band_bottom_percent": {"V 3d": 73, "Cl 3p": 21, "the rest": 6}, "shares_of_the_highest_filled_state_percent": {"V 3d": 59, "Cl 3p": 40, "the rest": 1}, "shares_of_the_lowest_empty_state_percent": {"V 3d": 73, "Cl 3p": 20, "the rest": 6}, "other_spins_edge_below_the_valence_band_top_eV": 1.7, "other_spins_edge_above_the_conduction_band_bottom_eV": 0.88, "top_and_bottom_have_opposite_spins": false}, "structure": {"cell": {"a": 6.723, "c": 27.125}, "sites": [["Rb", "3a", 0, 0, 0], ["K", "3b", 0, 0, 0.5], ["V", "6c", 0, 0, 0.2566], ["Cl", "6c", 0, 0, 0.3387], ["Cl", "18f", -0.0075, 0.3851, 0.4362]], "relaxed_in": "r²SCAN+U+rVV10 (U = 1 eV on V)", "starting_structure": "a calculated one from the Alexandria database"}, "ground_state": {"method": "r²SCAN+U+rVV10", "program": "our DFT code", "energy_above_hull_meV_per_atom": 90, "magnetic_order": "ferromagnetic", "kind_of_order_is_decided_in_this_method": false}, "notes_on_the_results": {"notes": ["The highest energy at which Rb 4p holds most of the states is −9.88 eV, and the next band begins 5.60 eV above that. The highest energy at which K 3p holds most of the states is −12.53 eV, and the next band begins 2.55 eV above that.", "The remaining notes are on the crystal's structure and ground state.", "The magnetic order is undecided, since the lowest states are too close to rank with confidence.", "The gap depends on the order: in r²SCAN+U+rVV10 and on the same k-points, another state, with opposed spins and no net moment, has a gap that is 0.12 eV wider.", "The electrons with a U may settle in several states, and this is the lowest that a search found in this cell."]}, "run_times": {"this_property": ["Our DFT code, r²SCAN+U+rVV10 single point with density of states (12 atoms, 5×5×5 k-mesh, 10×10×10 k-mesh for the density of states, spin-polarised): 1.8 min on 16 vCPUs (Intel Xeon)."]}}